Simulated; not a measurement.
{"capacitor": "A film of wurtzite GaN (0001), 8 cation planes thick, at the polar bulk's lattice, between Ti-ended TiB₂(0001) electrodes", "model": "It's a periodic stack at 0 K, which starts as one domain with abrupt, coherent interfaces, though the search may move their outermost anions. One slab of the electrode joins the film's top to the next image's bottom, which shorts the capacitor. The cell's area is 8.8 Å², each plane has 1 of the film's cations, and the electrodes are strained onto it. Unless a change is named, the film starts stoichiometric, in whole bilayers. Polarisation is counted from the flat, layered form's, so it points to the metal-polar face.", "method": "Plane-wave PAW DFT in VASP 6.6.1 at 520 eV, with 16 irreducible k-points, Gaussian smearing of 0.15 eV and no spin. For each face the learned potential PET-MAD proposed structures, from a basin-hopping search of the registry and the outermost atoms' places, at one orientation of the electrode. Where it found several low ones, they were ranked by three DFT steps each, in a film of 6 cation planes whose middle was held as in the bulk. The whole stack's atoms and its third cell vector were then relaxed in r²SCAN+rVV10, with PET-MAD proposing the steps. Every other method is a single point on that structure. A barrier is the distance from the Fermi level to the film's band edge, extrapolated to its outermost cations along the straight line of the electrostatic potential at its middle's atoms, whose slope is the field. In a polar (001) fluorite that line is fitted with a tail from each face, which falls to 31% a plane, so its field is the one that the middle would have without the faces' distortions. r²SCAN+rVV10's edges are those of a crystal that repeats the film's middle, on a Γ-centred mesh and without spin–orbit coupling. Each other method's edges are those, moved by its difference from r²SCAN+rVV10 in the bulk. r²SCAN+rVV10, PBEsol, LDA and RPBE, whose gaps are too small, are each self-consistent in the whole stack. The values with HSE06's edges keep r²SCAN+rVV10's potential and Fermi level in the stack. The polarisation is the Berry phase of the crystal that repeats the middle, and the displacement field adds the electrons' response to the film's field, by PBEsol's optical permittivity. A layer's offset is null where it lacks a fifth or more of the bulk's anions. A contact is a pair within 1.2 times the sum of its covalent radii, and isn't a bond where anions lie between two metals.", "known_errors": "These ideal interfaces miss our marks against measured ones, which are rough, oxidised and full of defects. Our 52 barriers with HSE06's edges are a mean of 0.6 eV (28%) off, counting three that we couldn't calculate as wholly wrong, and their changes between electrodes 0.47 eV (94%), with 71% of signs right. In GaN the Fermi level always came out too near the valence band, by up to 1.2 eV. In our own tests, HSE06 in the whole stack differed from its edges alone by a mean of 0.15 eV, and by up to 0.7 (25%). An electrode twice as thick moved two stacks' barriers by up to 0.07 eV (3%), and Quantum ESPRESSO matched VASP's PBEsol barriers to a mean of 0.01 eV (under 1%). The barriers' changes on switching also miss our mark. Eight are a mean of 0.7 eV (130%) from measured ones, which is worse than guessing no change. SrRuO₃'s screening length on BaTiO₃ is 2.1 and 3.4 times two measured ones. An electrode twice as thick moved two stacks' changes by 0.05 eV (14 and 10%). Faces of nearly the same energy can have very different barriers, and the search can miss a lower one. Between HfO₂, Hf₀.₅Zr₀.₅O₂ and ZrO₂ on one electrode, beyond the usual shift between those films, 30% of the barriers differed by over 0.25 eV (14% of their mean), and the worst by 2.5 eV, which can reverse the change on switching. So such a difference may come from the face that was found, and not from the film or electrode.", "numerical_checks": "The relaxation took 3 DFT points, and left a largest force of 0.027 eV/Å. A single point with spin ended with no moment over 0.05 µB. A finer k-mesh moves PBEsol's barriers by up to 0.041 eV (2.1% of its gap), and the voltage across the film from 0.846 to 0.879 V (by 4%).", "doubts": ["The electrode is strained by up to 5.2%.", "Some of these results are doubtful; see the notes after them."], "the_film's_bulk": {"lattice": "stress-free", "atoms_in_its_cell": 4, "that_cell's_r²SCAN+rVV10_edges_A": [3.181, 3.181, 5.181], "angles_deg": [90.0, 90.0, 120.0], "gaps_eV": {"r²SCAN+rVV10": 2.32, "PBEsol": 1.91, "LDA": 1.96, "RPBE": 2.01, "TASK": 3.0, "HSE06": 3.25}, "the_polar_phase's_r²SCAN+rVV10_polarisation_across_the_film_uC_per_cm2": 133.9, "its_PBEsol_optical_permittivity": 5.9}, "the_electrodes": {"crystal": "AlB₂-type TiB₂", "face": "Ti-ended TiB₂(0001)", "r²SCAN+rVV10_bulk_a_b_c_A": [3.023, 3.023, 3.215], "principal_strains_to_fit_the_film_percent": [5.2, 5.2], "atomic_planes": 7, "atoms_in_its_first_plane": {"Ti": 1}}, "on_switching": {"about": "The downward state is the upward one inverted. Each polarity has its own lowest interfaces, so these include any change in their bonding or registry, which a real electrode may not follow. The effective screening length is ε₀ times the barrier's change over the displacement field's, and is negative where that bonding outweighs the imperfect screening.", "either_electrode": {"electron_barrier_with_the_polarisation_pointing_away_less_towards_it_eV": {"r²SCAN+rVV10": -1.08, "PBEsol": -0.85, "LDA": -0.83, "RPBE": -0.9, "the_methods_agree_in_sign": "yes", "PBEsol_on_a_finer_k-mesh": -0.88}, "r²SCAN+rVV10_effective_screening_length_A": -0.034}}, "polarised_upwards": {"outcome": "It stays polar, with 102% of the bulk's polarisation across its middle.", "between_the_outermost_cation_planes_A": 18.04, "barriers_at_the_bottom_and_top_eV": {"HSE06's edges on r²SCAN+rVV10's line-up": {"for_electrons": [0.28, 1.35], "for_holes": [2.96, 1.88]}, "r²SCAN+rVV10": {"for_electrons": [-0.09, 0.98], "for_holes": [2.4, 1.32]}, "PBEsol": {"for_electrons": [-0.17, 0.67], "for_holes": [2.07, 1.22]}, "LDA": {"for_electrons": [-0.11, 0.73], "for_holes": [2.06, 1.23]}, "RPBE": {"for_electrons": [-0.14, 0.76], "for_holes": [2.14, 1.24]}, "PBEsol_on_a_finer_k-mesh": {"for_electrons": [-0.17, 0.71], "for_holes": [2.06, 1.18]}}, "upward_field_in_the_film_MV_per_cm": {"r²SCAN+rVV10": 6.0, "PBEsol": 4.7, "LDA": 4.6, "RPBE": 5.0}, "r²SCAN+rVV10_in_the_middle": {"upward_polarisation_of_its_structure_at_no_field_uC_per_cm2": 136.3, "upward_displacement_field_uC_per_cm2": 139.5, "strain_across_the_film_percent": 0.0}, "r²SCAN+rVV10_cation_planes_from_the_bottom": {"height_A": [0.0, 2.59, 5.18, 7.77, 10.36, 12.95, 15.57, 18.04], "cations'_offset_above_their_layer's_anions_A": [0.63, 0.65, 0.65, 0.65, 0.65, 0.65, 0.68, -0.99], "that_offset_in_the_bulk_A": [0.64, 0.64, 0.64, 0.64, 0.64, 0.64, 0.64, 0.64], "states_at_the_Fermi_level_per_eV_and_cation": [0.037, 0.0029, 0.00046, 7.5e-05, 0.00012, 0.0008, 0.003, 0.005], "cations'_mean_Bader_charge_e": [1.6, 1.62, 1.62, 1.62, 1.62, 1.62, 1.26, 0.89]}, "r²SCAN+rVV10_interfaces": {"bottom": {"outermost_cations_to_the_electrode's_first_plane_A": 2.62, "that_plane's_buckling_A": 0.0, "outermost_non-metals'_heights_beyond_those_cations_A": {"N": [0.63]}, "contacts_from_the_film_to_the_electrode": [{"pair": "N–Ti", "per_nm2": 11.4, "shortest_and_mean_A": [1.99, 1.99]}, {"pair": "Ga–Ti", "per_nm2": 34.2, "shortest_and_mean_A": [3.19, 3.2]}], "Bader_charge_of_the_electrode's_nearer_half_e_per_nm2": 5.35, "outermost_non-metals'_mean_Bader_charges_e": {"N": -1.67}, "search": "PET-MAD relaxed 192 structures, and DFT tried 2. In J/m² over the chosen one they had 0.00, 0.10 in r²SCAN+rVV10, roughly, and 0.00, 0.14 on PET-MAD."}, "top": {"outermost_cations_to_the_electrode's_first_plane_A": 2.39, "that_plane's_buckling_A": 0.0, "outermost_non-metals'_heights_beyond_those_cations_A": {"N": [0.99]}, "contacts_from_the_film_to_the_electrode": [{"pair": "N–Ti", "per_nm2": 34.2, "shortest_and_mean_A": [2.3, 2.31]}, {"pair": "Ga–Ti", "per_nm2": 34.2, "shortest_and_mean_A": [3.0, 3.01]}], "the_film_is_reconstructed_here": "Its last bilayer has flipped over, with N outside its cations, and its outermost cations lie up to 1.8 Å from the bulk's sites.", "Bader_charge_of_the_electrode's_nearer_half_e_per_nm2": 8.61, "outermost_non-metals'_mean_Bader_charges_e": {"N": -1.72}, "search": "Of 192 structures relaxed on PET-MAD, no other was distinct and low enough to try in DFT."}}, "r²SCAN+rVV10_structure": {"formula": "Ga8N8Ti4B6", "cell_A": [[3.181, 0.0, 0.0], [-1.591, 2.755, 0.0], [-1.582, 0.937, 32.329]], "atoms_x_y_z_A": "Ti 1.60 0.92 -5.66; B 0.00 1.84 -4.09; B 0.01 0.01 -4.09; Ti 1.59 0.92 -2.62; N 1.58 0.93 -0.63; Ga 3.17 0.01 0.00; N 3.17 0.01 1.94; Ga 1.58 0.93 2.59; N 1.58 0.92 4.53; Ga 1.58 2.75 5.18; N 1.58 2.74 7.12; Ga 1.58 0.91 7.77; N 1.58 0.89 9.71; Ga 1.58 2.73 10.36; N 1.58 2.73 12.30; Ga 1.58 0.89 12.95; N 1.58 0.90 14.89; Ga 1.58 2.73 15.57; Ga 0.00 0.00 18.04; N 1.59 0.92 19.02; Ti 0.01 1.86 20.43; B 0.01 0.02 21.93; B 1.61 0.94 21.98; Ti 0.02 1.86 23.52; B 0.01 0.02 25.09; B 1.61 0.94 25.10"}}, "notes_on_the_results": {"doubts": ["In this stack, in r²SCAN+rVV10 a band edge at a face is past the Fermi level, so carriers have spilled into the film. "]}, "run_times": ["r²SCAN+rVV10 relaxation of the film's bulk crystal in VASP (4 atoms): 376 s on 32 vCPUs (AMD EPYC).", "r²SCAN+rVV10, PBEsol, LDA, RPBE, TASK band edges of the film's bulk crystal in VASP (4 atoms): 32 s on 32 vCPUs (AMD EPYC).", "HSE06 band edges of the film's bulk crystal in VASP (4 atoms): 191 s on 32 vCPUs (AMD EPYC).", "r²SCAN+rVV10 Berry phases and PBEsol optical permittivity of the film's bulk crystal in VASP (4 atoms): 230 s on 32 vCPUs (AMD EPYC).", "r²SCAN+rVV10 relaxation of an electrode's bulk crystal in VASP (3 atoms): 195 s on 16 vCPUs (AMD EPYC).", "search for an interface's structure with the learned potential PET-MAD, 2 runs (18 atoms): 86 to 89 s each on 32 vCPUs (AMD EPYC, Intel Xeon).", "first relaxation of a capacitor with the learned potential PET-MAD, 3 runs (22 to 26 atoms): 11 to 20 s each on 8 vCPUs (AMD EPYC, Intel Xeon).", "r²SCAN+rVV10 relaxation of a capacitor in VASP, with steps from PET-MAD, 3 runs (22 to 26 atoms): 359 to 471 s each on 32 vCPUs (AMD EPYC).", "r²SCAN+rVV10 single point of a capacitor in VASP, with Bader charges by critic2 (26 atoms): 166 s on 32 vCPUs (AMD EPYC).", "PBEsol, LDA, RPBE single points of a capacitor in VASP (26 atoms): 158 s on 32 vCPUs (AMD EPYC).", "PBEsol single point of a capacitor in VASP (26 atoms): 122 s on 32 vCPUs (AMD EPYC).", "r²SCAN+rVV10 single point of a capacitor with spin in VASP (26 atoms): 433 s on 32 vCPUs (Intel Xeon).", "single points of a capacitor in VASP, with no result: 325 s on 32 vCPUs (AMD EPYC).", "r²SCAN+rVV10 band edges and Berry phase of a crystal that repeats the film's middle in VASP (4 atoms): 46 s on 32 vCPUs (AMD EPYC)."]}